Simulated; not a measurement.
{"step": "WOF4* → WF4* + O*", "face": "W(110)", "about": "Part of a network of reactions for the thermal atomic layer deposition of W on itself. The slab was cut from the crystal at rev-vdW-DF2's lattice (a = 3.172 Å), and is 6.7 Å thick, with its lowest 50% of atoms held. In rev-vdW-DF2's tests of this slab with Cl, CO and an adatom, a finer k-mesh than the energies' moved an energy of adsorption by up to 0.04 eV (2.1%), a wider cell (where the site was the same) by 0.010 eV (0.5%), and more held layers by 0.02 eV (0.8%), where the percentages are of those energies' mean size.", "method": "Plane-wave PAW DFT in our DFT code. rev-vdW-DF2 made the structures and vibrations, from starts that learned potentials proposed, and r²SCAN+rVV10, optB88-vdW and RPBE are single points on those structures. optB88-vdW is close kin to rev-vdW-DF2, so their agreement shows little, and RPBE has no dispersion, so it binds large fragments too weakly. A star marks what is adsorbed. Each fragment is alone in its cell on a clean face, where a film that grows is crowded and rough. Energies are electronic, with no zero-point energy unless they say so. The slab is W64, with its lowest 32 atoms held, in a cell of 1.14 nm² by 22.5 Å, with a dipole correction. Its k-mesh is 3×3 for structures and 3×3 for energies, which are extrapolated from a Gaussian smearing of 0.2 eV. Each energy had a search for lower electronic states. rev-vdW-DF2's also tested for a magnet, and the other methods have spin only where it found one. Wavenumbers are with the slab held still, so by the reduced mass the stretch of a bond to one of its atoms is too low, by up to about half where that atom is much the lighter. Reactants and products are each at their lowest found, and apart, from runs that aren't among those timed here. For a metal complex that any cycle doses, a whole silane, H2, O2, O3 and N2O, that is only among the forms in which it lands from the gas. Free molecules and solids were relaxed in rev-vdW-DF2 too, in cells and meshes of their own, and each method has one cutoff for them and the slab. Atoms count as bonded within 1.22 times the sum of their covalent radii plus 0.1 Å, and hollows of different stacking aren't told apart.", "search": "The learned potential PET-MAD began 18 scans and 40 guesses with the bonds half made, and refined the lowest, which it also tried at 24 other places. Another learned potential climbed from 32 copies of the lowest tops. DFT tried 3 of the lowest paths, and a lower one may exist. Moves between sites and conformers are taken to be faster than the step. One calculator jumped between all these structures, which is the likely cause of any warning on its trajectory's energy.", "known_errors": ["Against 15 barriers of small molecules on Ru, Rh, Ir and NiAl, derived from measurements (three are those of functionals that match molecular beams, one of them RPBE), the mean absolute error was 0.41 eV (46% of the mean size) in rev-vdW-DF2, 0.50 (55%) in r²SCAN+rVV10, 0.35 (39%) in optB88-vdW and 0.16 (18%) in RPBE. On average rev-vdW-DF2 put the 7 from the gas 0.56 eV (77%) too low, the 5 splittings on the surface 0.29 eV (31%) too low and the 3 recombinations 0.28 eV (22%) too high. In rev-vdW-DF2, 29 differences between them of over 0.2 eV (0.87 on average) were 58% off, and 86% had the right sign. So rev-vdW-DF2 missed our pass mark (0.2 eV and 25%, with differences under 50% off and 85% right in sign). RPBE met it. Trends between faces are barely tested. No measured case had a halogen, a precursor or a large ligand, or was on Mo or a silicide.", "In all 26 whole reactions that were checked against tabulated enthalpies (of metal halides, carbonyls and RuO₄), all four methods put the way from the gaseous precursor to the film too far uphill, by a mean 1.6 to 1.9 eV a molecule (47% to 57% of the mean size). Their spread doesn't show this error, and how it's shared among the steps is unknown.", "A random 162 steps were searched again on PET-MAD alone, about three times as hard and from another seed. In rev-vdW-DF2 its top was over 0.1 eV lower (about 14% of a typical barrier) in 24, and that much higher in 11. Only 10 of the lower ones were converged saddles that lead to the products, and those were at most 0.5 eV lower.", "As a test of the program alone, VASP made r²SCAN+rVV10 single points on the same structures for 1099 steps of smaller fragments without spin. Its barriers differed from our DFT code's by a mean 0.004 eV (0.6% of their mean size), and by at most 0.03."], "outcome": "The top is a saddle that was converged on DFT's forces, with a negative curvature along its mode. DFT relaxations from its two sides gave the structures before and after it. Those could stop at 0.05 eV/Å, so either may be a shelf and no true minimum.", "top_above_the_reactants_eV": {"rev-vdW-DF2": 0.14, "r²SCAN+rVV10": 0.08, "optB88-vdW": 0.15, "RPBE": 0.2, "range": "0.12 eV, 84% of their mean size (0.07 eV without RPBE)"}, "top_above_the_free_molecule_eV": {"rev-vdW-DF2": -2.73, "r²SCAN+rVV10": -3.31, "optB88-vdW": -2.75, "RPBE": -1.25, "range": "2.06 eV, 82% of their mean size (0.58 eV without RPBE)", "signs": "agree"}, "reaction_energy_eV": {"rev-vdW-DF2": -0.96, "r²SCAN+rVV10": -1.1, "optB88-vdW": -0.94, "RPBE": -0.91, "range": "0.19 eV, 19% of their mean size (0.16 eV without RPBE)", "signs": "agree"}, "rates": {"about": "By transition-state theory, at kT/h over the highest in free energy of the top and the two sides, with no tunnelling, diffusion or count of equivalent paths. Where two fragments meet, a constant is per site, and is to be multiplied by both coverages. The adsorbate's atoms vibrate harmonically on a rigid slab, with imaginary modes and those under 50 cm⁻¹ raised to that, which understates the entropy of what is loosely bound.", "°C": [200, 300, 400], "forward": {"rev-vdW-DF2_zero_point_change_to_the_top_eV": -0.01, "rev-vdW-DF2_prefactor_over_the_top_at_300_°C_per_s": "2.4e+12", "log10_rate_constant_per_s": {"rev-vdW-DF2": [11.0, 11.2, 11.4], "r²SCAN+rVV10": [11.6, 11.7, 11.8], "optB88-vdW": [10.8, 11.1, 11.3], "RPBE": [10.4, 10.7, 11.0], "range": [1.2, 1.0, 0.8], "range_without_RPBE": [0.8, 0.6, 0.5]}}, "backward": {"rev-vdW-DF2_zero_point_change_to_the_top_eV": 0.0, "rev-vdW-DF2_prefactor_over_the_top_at_300_°C_per_s": "2.0e+12", "log10_rate_constant_per_s": {"rev-vdW-DF2": [0.6, 2.6, 4.1], "r²SCAN+rVV10": [-0.3, 1.9, 3.4], "optB88-vdW": [0.7, 2.7, 4.1], "RPBE": [0.5, 2.6, 4.0], "range": [1.0, 0.8, 0.7], "range_without_RPBE": [1.0, 0.8, 0.7]}}, "from_the_gas": {"about": "Of an ideal gas that is trapped at every collision, and then either leaves or takes this step, on 15 sites a nm².", "collisions_per_site_and_s_at_10_Pa": [4900.0, 4400.0, 4100.0], "log10_chance_per_collision": {"rev-vdW-DF2": [0.0, 0.0, 0.0], "r²SCAN+rVV10": [0.0, 0.0, 0.0], "optB88-vdW": [0.0, 0.0, 0.0], "RPBE": [0.0, 0.0, 0.0], "range": [0.0, 0.0, 0.0], "range_without_RPBE": [0.0, 0.0, 0.0]}}}, "in_rev-vdW-DF2": {"apart": {"WOF4*": "W to 4 W; F to 1 W (×3); O to 1 W", "WF4*": "W to 4 W; F to 1 W (×3)", "O*": "O to 3 W"}, "along_the_path": {"before": {"eV_against_the_top_on_the_structures_mesh": -0.04, "parting_W1–O6_Å": 2.16, "bonded": "W to 4 W; F to 1 W (×2); O to 3 W"}, "top": {"eV_against_the_top_on_the_structures_mesh": 0.0, "parting_W1–O6_Å": 2.47, "bonded": "W to 4 W; F to 1 W (×2); O to 3 W"}, "after": {"eV_against_the_top_on_the_structures_mesh": -0.14, "parting_W1–O6_Å": 3.07, "bonded": "W to 3 W; F to 1 W (×2); O to 3 W"}}, "at_the_top": {"bonds_to_the_slab_Å": {"W1–W(s)": [2.61, 2.87, 3.01, 3.23], "F2–W(s)": [2.26], "F3–W(s)": [2.12], "O6–W(s)": [2.03, 2.13, 2.15]}, "own_bonds_Å": {"W1–F2": 1.97, "W1–F3": 2.03, "W1–F4": 1.89, "W1–F5": 1.88, "W1–O6": 2.47}, "bader_charge_e": -1.83, "bader_charges_e": {"W1": 1.87, "F2": -0.67, "F3": -0.68, "F4": -0.62, "F5": -0.61, "O6": -1.11}, "work_function_eV": {"clean": 5.02, "with_it": 5.35}, "d_band_centre_of_the_bonded_atoms_when_clean_eV": 0.0, "largest_move_of_a_slab_atom_Å": 0.1, "wavenumbers_cm-1": "26i 65 101 121 132 150 185 189 255 264 295 341 358 457 478 501 599 621", "structure_Å": "W1 0.00 0.00 2.23; F2 -1.42 1.37 2.34; F3 1.13 1.69 2.19; F4 1.57 -0.59 3.11; F5 -1.21 -1.09 3.18; O6 0.64 -2.19 1.29; W(s) -1.57 1.42 0.09; W(s) -0.70 -1.16 0.00; W(s) 1.23 1.45 0.08; W(s) 2.12 -1.18 0.09; W(s) 0.29 -3.77 0.06"}}, "run_times": ["a search for a fragment's poses with the learned potential PET-MAD (70 atoms): 637 s on 16 vCPUs (AMD EPYC).", "a search for a step's saddles with the learned potential PET-MAD (70 atoms): 390 s on 16 vCPUs (Intel Xeon).", "rev-vdW-DF2 search for a saddle and its ends in our DFT code, with the learned potential PET-MAD choosing the steps, 2 runs (70 atoms): 528 to 1,051 s each on 16 vCPUs (AMD EPYC).", "rev-vdW-DF2 relaxation of a slab in our DFT code (64 atoms): 78 s on 16 vCPUs (Intel Xeon).", "rev-vdW-DF2 single point on a slab in our DFT code, with a search for lower electronic states, 3 runs (64 to 70 atoms): 35 to 724 s each on 16 vCPUs (AMD EPYC, Intel Xeon).", "r²SCAN+rVV10 single point on a slab in our DFT code, with a search for lower electronic states, 2 runs (64 to 70 atoms): 196 to 391 s each on 16 vCPUs (Intel Xeon).", "optB88-vdW single point on a slab in our DFT code, with a search for lower electronic states, 2 runs (64 to 70 atoms): 57 to 75 s each on 16 vCPUs (AMD EPYC, Intel Xeon).", "RPBE single point on a slab in our DFT code, with a search for lower electronic states, 2 runs (64 to 70 atoms): 36 to 96 s each on 16 vCPUs (AMD EPYC, Intel Xeon).", "searches for saddles and their ends with a learned potential, and not DFT (70 atoms): 15 s on one shared H100.", "rev-vdW-DF2 force constants of an adsorbate by finite differences in our DFT code (70 atoms): 754 s on 16 vCPUs (AMD EPYC)."]}